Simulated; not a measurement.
{"formula": "CsLiY2S4", "space_group": "Cmcm", "property": "orbital make-up of the electronic states", "method": {"name": "r²SCAN+rVV10, with Löwdin's projections of the states", "program": "our DFT code", "known_error": "In our tests on 61 crystals, our DFT code and VASP agreed within 0.05 eV on a centre and 1 point on a share nine times in ten, but another choice of orbitals often changes a share by 10 to 60% of itself, and typically moves a centre by 0.1 eV, or by 0.3 for an early metal's d and 0.7 for a metal's p."}, "notes": ["Our DFT code projects the states on free atoms' orbitals, made orthogonal by Löwdin's method, and our own script averages over energy, so counts and shares are approximate.", "A shell's centre is the mean energy of the middle 80% of its filled states, over all its element's atoms, and its marks are the means around their 10% and 90% points. Its count includes its share of the bonds, so a formally empty shell has one too.", "Energies are from the valence-band top, and states are counted down to −17 eV. A shell may have gaps between its marks, so its centre is a mean and needn't be a level. Weight in a distant band can pull a mark far out, and the centre too.", "The shares of the highest filled and the lowest empty state are means over any states that are degenerate with them. Those within 0.3 eV can differ, since a flatter band nearby can outweigh that state.", "The rest of the states lies in shells that aren't named, such as most elements' outer s, or in no orbital, as between the atoms. Most metals' empty p shells aren't projected on, so their neighbours' counts and shares take in part of that weight.", "The empty d shell of Cs isn't projected on, so the other atoms' shares take in part of that weight.", "The d shell of Y is wide enough to take in part of the neighbours' states, so its weight in the filled states can be too high.", "These states are calculated without spin–orbit coupling, which would split Cs 5p.", "The remaining notes are on the crystal's structure and ground state.", "The gap in r²SCAN+rVV10 is typically 20 to 30% too narrow, by our tests."], "values": {"filled_shells": {"Cs 5p": {"electrons_per_atom": 6.0, "centre_eV": -6.99, "lower_mark_eV": -7.3, "upper_mark_eV": -6.1}, "Y 4d": {"electrons_per_atom": 1.7, "centre_eV": null, "lower_mark_eV": null, "upper_mark_eV": -0.9}, "S 3p": {"electrons_per_atom": 5.0, "centre_eV": -1.52, "lower_mark_eV": -2.8, "upper_mark_eV": -0.4}}, "shares_within_0.3_eV_of_the_valence_band_top_percent": {"S 3p": 93, "Y 4d": 3, "the rest": 4}, "shares_within_0.3_eV_of_the_conduction_band_bottom_percent": {"Y 4d": 77, "S 3p": 9, "the rest": 14}, "shares_of_the_highest_filled_state_percent": {"S 3p": 95, "Y 4d": 2, "the rest": 3}, "shares_of_the_lowest_empty_state_percent": {"Y 4d": 76, "S 3p": 7, "the rest": 17}}, "structure": {"cell": {"a": 4.051, "b": 13.77, "c": 14.046}, "sites": [["Cs", "4c", 0, 0.1047, 0.25], ["Li", "4c", 0, 0.8243, 0.25], ["Y", "8f", 0, 0.3654, 0.0598], ["S", "4a", 0, 0, 0], ["S", "4c", 0, 0.4102, 0.25], ["S", "8f", 0, 0.2583, 0.6028]], "relaxed_in": "r²SCAN+rVV10", "starting_structure": "a calculated one from the Alexandria database"}, "ground_state": {"method": "r²SCAN+rVV10", "program": "our DFT code", "energy_above_hull_meV_per_atom": 14, "magnetic_order": "none"}, "notes_on_the_results": {"notes": ["Part of Y 4d lies far down, among the s bands, which pull its lower mark down to −11.1 eV, and can pull its centre too, which comes out at −2.89 eV, so neither is given as a value.", "The highest energy at which Cs 5p holds most of the states is −6.58 eV, and the next band begins 3.20 eV above that."]}, "run_times": {"this_property": ["Our DFT code, r²SCAN+rVV10 single point with density of states (16 atoms, 147 k-points, 784-point k-mesh for the density of states): 53 s on 16 vCPUs (Intel Xeon)."]}}